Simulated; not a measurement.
{"material": "Fe(110) on Sr₂TiO₄(001) (K₂NiF₄ structure)", "family": "metal films on oxides and halides", "design": {"metal": "Fe(110)", "substrate": "Sr2TiO4(001)"}, "interface": "Fe(110) on Sr₂TiO₄(001) (K₂NiF₄ structure)", "metal_structure": "bcc", "model": "A clean film on a clean face, at 0 K. It is strained to a common cell with at least six of its atoms to a layer, and never to a smaller one or a multiple of that, even where the two lattices match, so it usually meets the face at many different sites. The work of adhesion is the work to part them, or twice the metal's surface energy if that is less. The contact angle follows from it by the Young–Dupré equation.", "method": "r²SCAN+rVV10 with PAW at 450 eV, in the DFT code. The learned potential PET-MAD searched for the face's reconstruction and the film's placing, and DFT relaxed the lowest that it found, with the ceramic's lower half held and the film's outer layers rigid. There is no dipole correction. Each material's crystal and surface energy, and an insulator's band edges, were calculated once beforehand, and aren't among this design's timed runs.", "check_against_measurements": {"summary": "The work of adhesion was compared with published wetting, mostly read at second hand (Harding 1970, Ogino 1973, Li 1992, Gladkikh 2015, and others). Nearly all is of liquid drops, whose works were divided by 0.78, the median ratio of the liquids' measured tensions to the calculated surface energies. On 46 pairs, changes were 0.73 J/m² off, against 0.84 for predicting none, but changes of substrate alone were no better than predicting none, and Fe, Co and Ni on silica came out about 1 J/m² too low. So the least change is supported only for a change of metal. A single contact angle, fitted to all pairs, does better, at 0.60. Pairs that reacted in the laboratory were left out, though some are allowed here, such as Ti on MgO. The angle was not scored, and the height and the barrier are unchecked. Three pairs that were found later, on Y₂O₃ and BaTiO₃, were missed by 0.4 to 0.6 J/m², and leave those figures nearly as they are. Only 16 of the listed crystals were compared, so the rest are unchecked, as are films of Sb, Bi and compounds.", "properties": {"work of adhesion": {"bar": "missed, with an error in a change of 0.73 J/m² where at most 0.45 was allowed, and 73% of signs right where 80% were needed", "least_change_taken_as_resolved": "0.8 J/m²"}}, "failed": {"a work of adhesion's change between two substrates": "an error in a change of 0.68 J/m², against a bar of 0.45 and 0.60 for predicting no change"}}, "warnings": ["A barrier below about 1 eV may be no barrier at all, since r²SCAN's Fermi level stops near its own conduction edge, which lies up to 0.8 eV below HSE06's.", "PET-MAD has no spin and distorts iron films, so this placing is little better than random. A defect left in the film can lower the work by about 0.25 J/m².", "The pair was screened for reactions by a potential with no spin, which can miss this metal's.", "There is no Hubbard U, and no spin unless the metal is a magnet, so electrons that pass to the oxide's cations are poorly described."], "caution": "Some of these results are doubtful; see the notes after them.", "work_of_adhesion_J_per_m2": 1.2, "work_to_part_J_per_m2": 1.2, "work_to_part_before_sides_relax_J_per_m2": 2.61, "work_to_part_by_PET_MAD_J_per_m2": 1.02, "given_back_as_sides_relax_J_per_m2": {"film": 0.33, "ceramic": 1.08}, "contact_angle_degrees": 125, "metal_surface_energy_J_per_m2": 2.84, "ceramic_surface_energy_mean_of_both_faces_J_per_m2": 0.91, "first_layer_above_highest_ceramic_atom_angstrom": 1.31, "first_layer_to_nearest_ceramic_atom": {"Fe–O": {"least_angstrom": 2.0, "mean_angstrom": 2.54, "film_atoms": 8, "film_atoms_near_the_least": 5, "near_means_within_angstrom": 0.35}, "Fe–Sr": {"least_angstrom": 2.99, "mean_angstrom": 3.16, "film_atoms": 8, "film_atoms_near_the_least": 7, "near_means_within_angstrom": 0.35}, "Fe–Ti": {"least_angstrom": 4.01, "mean_angstrom": 4.79, "film_atoms": 8, "film_atoms_near_the_least": 2, "near_means_within_angstrom": 0.35}}, "in_the_top_angstrom_of_a_cell_of_the_bare_face": "1 O and 1 Sr", "area_angstrom2": 45.0, "film_principal_strains": [0.0181, -0.0402], "angle_as_laid_between_film_shortest_in_plane_bond_and_face_shortest_repeat_degrees": 11.3, "k_mesh": [5, 3, 1], "electron_barrier_with_HSE06_edges_eV": -0.22, "ceramic_HSE06_gap_on_its_mesh_eV": 3.54, "barrier_range_over_the_middle_atoms_eV": 1.87, "barrier_definition": "The bulk's HSE06 conduction edge, lined up on the electrostatic potential at the slab's middle atoms, less the slab's r²SCAN+rVV10 Fermi level. The range is the span of those atoms' line-ups. That span is between single sites of a thin, relaxed slab, and isn't the mean's error. In 173 test designs the innermost atoms alone moved the mean by at most about 0.25 eV.", "bulk_HSE06_and_r2SCAN_edges_seconds_on_16_CPUs": 85, "crystals": ["Sr₂TiO₄ is indexed in I4/mmm, with a = 3.875 Å, c = 12.558 Å, as DFT relaxed it. It started from the Crystallography Open Database's entry 1517788, which PET-MAD relaxed first."], "structure_relaxed_by_PET_MAD": {"cell_angstrom": [[3.875, 3.875, 0.0], [-7.75, 3.875, 0.0], [0.0, 0.0, 29.402]], "elements": ["O", "O", "O", "Sr", "Sr", "Sr", "Ti", "Ti", "Ti", "O", "O", "O", "O", "O", "O", "Sr", "Sr", "Sr", "O", "O", "O", "O", "O", "O", "Sr", "Sr", "Sr", "Ti", "Ti", "Ti", "O", "O", "O", "O", "O", "O", "Sr", "Sr", "Sr", "O", "O", "O", "Fe", "Fe", "Fe", "Fe", "Fe", "Fe", "Fe", "Fe", "Fe", "Fe", "Fe", "Fe", "Fe", "Fe", "Fe", "Fe", "Fe", "Fe", "Fe", "Fe", "Fe", "Fe", "Fe", "Fe", "Fe", "Fe", "Fe", "Fe", "Fe", "Fe", "Fe", "Fe"], "positions_angstrom": [[-3.874, 3.878, 5.5], [0.001, 0.003, 5.5], [0.001, 3.878, 5.5], [-1.941, 5.809, 5.659], [-5.816, 5.809, 5.659], [-1.941, 1.934, 5.659], [-3.876, 3.873, 7.447], [-3.876, 7.748, 7.447], [-0.001, 3.873, 7.447], [-1.939, 3.872, 7.456], [-5.814, 3.872, 7.456], [1.936, 3.872, 7.456], [-3.879, 5.811, 7.457], [-0.004, 1.936, 7.457], [-0.004, 5.811, 7.457], [-1.938, 5.812, 9.307], [1.938, 1.938, 9.307], [-1.938, 1.938, 9.307], [-3.875, 3.875, 9.466], [0.0, 0.0, 9.466], [-0.0, 3.875, 9.466], [-1.937, 5.846, 11.771], [1.98, 1.85, 11.85], [-1.967, 2.0, 11.84], [-3.881, 3.883, 11.925], [-0.048, 0.068, 11.94], [0.06, 3.801, 11.946], [-1.937, 5.813, 13.576], [1.952, 1.949, 13.893], [-1.948, 1.932, 13.853], [-3.811, 5.805, 13.876], [0.008, 1.944, 13.811], [-0.052, 5.817, 13.876], [-1.94, 3.919, 13.875], [-5.8, 3.821, 13.973], [1.946, 3.88, 13.704], [-3.837, 3.868, 15.651], [-0.071, 0.08, 15.62], [0.016, 3.849, 15.654], [-1.965, 5.224, 16.736], [-5.75, 6.003, 15.79], [-1.959, 1.807, 15.791], [-1.081, 8.025, 18.427], [1.524, 7.788, 18.224], [0.927, 10.076, 18.125], [4.308, 4.69, 18.383], [3.754, 6.975, 18.418], [-0.714, 5.573, 18.24], [6.031, 6.454, 18.017], [1.883, 5.416, 17.966], [-1.77, 6.65, 20.07], [0.769, 6.29, 19.92], [0.387, 8.747, 20.033], [3.565, 3.223, 19.971], [3.064, 5.65, 20.052], [2.721, 8.155, 20.098], [5.658, 5.399, 20.074], [5.237, 7.814, 19.924], [-1.184, 8.18, 21.883], [1.238, 7.696, 21.883], [0.754, 10.118, 21.883], [4.144, 4.79, 21.883], [3.66, 7.212, 21.883], [-0.699, 5.759, 21.883], [6.082, 6.727, 21.883], [1.722, 5.274, 21.883], [-2.152, 7.212, 23.902], [0.269, 6.727, 23.902], [-0.215, 9.149, 23.902], [3.176, 3.821, 23.902], [2.691, 6.243, 23.902], [2.207, 8.665, 23.902], [5.113, 5.759, 23.902], [4.629, 8.18, 23.902]]}, "structure_relaxed_by_DFT": {"cell_angstrom": [[3.875, 3.875, 0.0], [-7.75, 3.875, 0.0], [0.0, 0.0, 29.402]], "elements": ["O", "O", "O", "Sr", "Sr", "Sr", "Ti", "Ti", "Ti", "O", "O", "O", "O", "O", "O", "Sr", "Sr", "Sr", "O", "O", "O", "O", "O", "O", "Sr", "Sr", "Sr", "Ti", "Ti", "Ti", "O", "O", "O", "O", "O", "O", "Sr", "Sr", "Sr", "O", "O", "O", "Fe", "Fe", "Fe", "Fe", "Fe", "Fe", "Fe", "Fe", "Fe", "Fe", "Fe", "Fe", "Fe", "Fe", "Fe", "Fe", "Fe", "Fe", "Fe", "Fe", "Fe", "Fe", "Fe", "Fe", "Fe", "Fe", "Fe", "Fe", "Fe", "Fe", "Fe", "Fe"], "positions_angstrom": [[-3.874, 3.878, 5.5], [0.001, 0.003, 5.5], [0.001, 3.878, 5.5], [-1.941, 5.809, 5.659], [-5.816, 5.809, 5.659], [-1.941, 1.934, 5.659], [-3.876, 3.873, 7.447], [-3.876, 7.748, 7.447], [-0.001, 3.873, 7.447], [-1.939, 3.872, 7.456], [-5.814, 3.872, 7.456], [1.936, 3.872, 7.456], [-3.879, 5.811, 7.457], [-0.004, 1.936, 7.457], [-0.004, 5.811, 7.457], [-1.938, 5.812, 9.307], [1.938, 1.938, 9.307], [-1.938, 1.938, 9.307], [-3.875, 3.875, 9.466], [0.0, 0.0, 9.466], [0.0, 3.875, 9.466], [-1.915, 5.842, 11.734], [1.994, 1.861, 11.817], [-1.976, 2.011, 11.814], [-3.867, 3.886, 11.918], [-0.031, 0.077, 11.93], [0.05, 3.811, 11.936], [-1.923, 5.823, 13.539], [1.973, 1.971, 13.826], [-1.956, 1.928, 13.822], [-3.796, 5.843, 13.854], [0.015, 1.953, 13.785], [-0.051, 5.804, 13.879], [-1.956, 3.926, 13.867], [-5.77, 3.836, 13.931], [1.953, 3.886, 13.666], [-3.83, 3.917, 15.638], [0.011, 0.115, 15.562], [-0.041, 3.814, 15.612], [-1.939, 4.953, 16.972], [-5.722, 6.017, 15.769], [-1.953, 1.769, 15.776], [-1.137, 7.993, 18.534], [1.329, 7.518, 18.387], [0.794, 9.951, 18.332], [4.172, 4.587, 18.482], [3.8, 6.988, 18.53], [-0.608, 5.586, 18.328], [6.077, 6.385, 17.791], [1.838, 5.201, 17.855], [-2.052, 6.962, 20.446], [0.388, 6.492, 20.388], [-0.067, 8.902, 20.437], [3.271, 3.532, 20.368], [2.792, 5.969, 20.388], [2.35, 8.424, 20.415], [5.255, 5.551, 20.375], [4.783, 7.988, 20.38], [-1.043, 7.926, 22.452], [1.379, 7.441, 22.452], [0.894, 9.863, 22.452], [4.285, 4.535, 22.452], [3.801, 6.957, 22.452], [-0.559, 5.504, 22.452], [6.222, 6.473, 22.452], [1.863, 5.02, 22.452], [-2.012, 6.957, 24.471], [0.41, 6.473, 24.471], [-0.074, 8.894, 24.471], [3.316, 3.566, 24.471], [2.832, 5.988, 24.471], [2.348, 8.41, 24.471], [5.254, 5.504, 24.471], [4.769, 7.926, 24.471]]}, "notes_on_the_results": {"known_limit": "The size of a negative barrier is unsure. Such a value says only that this method finds no barrier, with r²SCAN+rVV10's Fermi level above even HSE06's bulk conduction edge. Electrons can then enter the ceramic and bend its bands over 1 to 3 nm, so the value depends on the depth at which it's read, which here is the middle of a thin slab. On TiO₂ and titanates, and less so on NaTaO₃ and WO₃, a negative value may come more from the line-up than from bending, as it depends on which atoms place the edge. Which atoms place the edge correctly wasn't established.", "warnings": ["This interface has reacted: the film has pulled 1 O out of place, breaking each one's shortest bond to the ceramic. So these works are not those of an intact interface.", "The ceramic's top, from which the height is taken, is at its highest O, and 1.25 Å above the bare face's. Of the atoms in its outer 1 Å, 1 of 3 O has risen by 1.25 Å. The rest have kept their heights within 0.1 Å."]}, "run_times": ["search of a film's placings with PET-MAD (74 atoms): 97 s on 16 vCPUs (AMD EPYC).", "r²SCAN+rVV10 relaxation of a slab, 5 runs (32 to 74 atoms): 46 to 1,568 s each on 16 vCPUs (AMD EPYC, Intel Xeon).", "r²SCAN+rVV10 levels of a slab (74 atoms): 140 s on 16 vCPUs (AMD EPYC)."]}